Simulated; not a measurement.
{"formula": "CsUMoO6", "space_group": "Imma", "property": "band gap", "method": {"name": "HSE06, without phonons or spin–orbit coupling", "program": "dft", "known_error": "In our one test on a magnet of a 4d or 5d metal HSE06's gap was about 2 eV wider than the measured one, and in 44 magnetic insulators of 3d metals it missed by 0.7 eV on average."}, "notes": ["The least direct gap is taken within one spin.", "Spin–orbit coupling, which is left out, may narrow this gap, as it does those of UO₃'s forms by 0.4 to 1.0 eV (Wei et al., 2025).", "Without it, HSE06's gaps for four of those are 0.3 to 1.3 eV wider than the measured ones.", "HSE06 with spin–orbit coupling isn't set up here for magnets.", "An atomic sphere holds only a third to three quarters of a 4d or 5d ion's spin.", "Coordinates of k are in the reciprocal axes of the conventional cell.", "The remaining notes are on the crystal's structure and ground state.", "The ground state's two gaps alone don't show whether spin–orbit coupling has inverted the bands.", "The gap in r²SCAN+U may be too narrow, but a U on Mo or W can also open a gap in a crystal that is really a metal.", "r²SCAN+U can choose the wrong magnetic order, or give one to a crystal that really has none.", "A U can give moments to a compound with one d electron that really has none, as it does the metal SrVO₃, and VO₂, whose ions really pair."], "caution": "Some of these results are doubtful; see the notes after them.", "values": {"band_gap_eV": 0.26, "gap_type": "indirect", "valence_top_at": "zone-boundary point k = (0.5, 0, 0.5)", "conduction_bottom_at": "zone-boundary point k = (0, 0, 1)", "least_direct_gap_eV": 0.44, "least_direct_gap_at": "zone-boundary point k = (0, 0, 1)", "band_gap_with_spin_orbit_eV": null, "sizes_of_the_largest_moments_within_atomic_spheres_μB": {"Mo": 0.49, "U": 0.12}}, "structure": {"cell": {"a": 7.314, "b": 7.871, "c": 10.759}, "sites": [["Cs", "4e", 0, 0.25, 0.6202], ["U", "4a", 0, 0, 0], ["Mo", "4c", 0.25, 0.25, 0.25], ["O", "4e", 0, 0.25, 0.2998], ["O", "4e", 0, 0.25, 0.9256], ["O", "16j", 0.1982, 0.0705, 0.126]], "relaxed_in": "r²SCAN+U (U = 1 eV on uranium and 2.7 eV on Mo)", "starting_structure": "a calculated one from the Alexandria database"}, "ground_state": {"method": "r²SCAN+U", "program": "dft", "energy_above_hull_meV_per_atom": 77, "band_gap_eV": 0.07, "band_gap_with_spin_orbit_eV": 0.15, "magnetic_order": "ferromagnetic", "kind_of_order_is_decided_in_this_method": false}, "notes_on_the_results": {"notes": ["Both edges belong to the majority spin.", "HSE06 can hold up moments and open a false gap in a compound of a 4d or 5d metal that is really a metal, as many ruthenates and molybdates are.", "The remaining notes are on the crystal's structure and ground state.", "The magnetic order is undecided, since the lowest states are too close to rank with confidence.", "The gap depends on the order: in r²SCAN+U and on the same k-points, another state, with opposed spins and no net moment, has a gap of 0.31 eV."]}, "run_times": {"this_property": ["HSE06 single point with band energies, 3 runs (18 atoms, 3×3×3 k-mesh, spin-polarised): from 5.2 min to 5.3 min (both of those: bands at 6 k-points) on 16 vCPUs (Intel Xeon), summing to 16 min.", "PBEsol+U single point, 2 runs (18 atoms, 2×2×2 k-mesh, spin-polarised): 22 to 42 s each on 4 vCPUs (Intel Xeon).", "PBEsol+U search for the lowest filling of the orbitals (18 atoms, 2×2×2 k-mesh, spin-polarised, light settings): 3.4 min on 4 vCPUs (Intel Xeon).", "Together these used 4.5 vCPU-hours."]}}